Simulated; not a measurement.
{"formula": "ZrO2", "space_group": "P4_2/nmc", "property": "a dopant's or impurity's charge states, levels and formation energy", "of": {"defect": "Ce on Zr's site"}, "series": ["Guests on Zr's site in ZrO2 (P4_2/nmc)", "Ce on Zr's site in different crystals"], "results": {"r²SCAN": {"method": {"name": "r²SCAN supercell at one k-point, searched from several starting structures in PBEsol, corrected for its size, and set against HSE06's band edges, with the energies of the states that are stable or nearly so from a larger supercell of 144 atoms", "program": "VASP 6.6.1 for the supercells and the alignment of the band edges, and our DFT code for the host's permittivities, gap in HSE06 and competing phases, with our own scripts for the search, the relaxations and the size correction", "known_error": "Levels of a 4f shell weren't checked against measurement. In r²SCAN, Eu's lay 1.1 and 2.9 eV nearer the valence band, in two crystals, than an empirical model of spectra puts them. Formation energies were checked only for 8 interstitial 3d metals in Si, and were 0.43 eV (16%) from measured ones on average, and mostly too low.", "formation_energies": "They are VASP's, all lowered by 0.02 eV, which is our DFT code's difference from it on single points at a charge of 0, each with its own elements. That is because VASP's PAW files here are lighter."}, "values": {"host_band_gap_in_HSE06_eV": 5.71, "stable_charges": [0, -1], "further_charges_may_be_stable": true, "transition_levels": [{"charges": "0/-1", "above_valence_band_eV": 3.99, "below_conduction_band_eV": 1.72}], "formation_energy_with_fermi_level_at_valence_band_top_eV": {"0": 0.51, "-1": 4.5}, "formation_energy_with_fermi_level_in_mid_gap_eV": 0.51, "growth_for_these_energies": {"favours_the_defect": "most", "chemical_potentials_from_elements_at_0_K_eV": {"Ce": -4.6, "Zr": -4.59}, "in_equilibrium_with": ["solid CeO₂ from the Materials Project"]}, "unpaired_electrons": {"0": 0, "-1": 1}}, "bader_charges": {"method": "Bader's partition of r²SCAN's density in our DFT code, on VASP's structures and spins, in units of e. They are usually much smaller than formal charges.", "by_the_cell's_charge": {"+2": {"guest": 2.43, "atom_that_it_replaces": 2.7, "nearest_neighbours": [{"element": "O", "count": 7, "mean_charge": -1.31, "in_the_perfect_crystal": -1.35}]}, "0": {"guest": 2.42, "atom_that_it_replaces": 2.7, "nearest_neighbours": [{"element": "O", "count": 8, "mean_charge": -1.32, "in_the_perfect_crystal": -1.35}]}, "−1": {"guest": 2.13, "atom_that_it_replaces": 2.7, "nearest_neighbours": [{"element": "O", "count": 8, "mean_charge": -1.36, "in_the_perfect_crystal": -1.35}]}}}, "second_code": {"method": "Our DFT code repeated the stable states in r²SCAN as single points on VASP's structures and spins, with its own PAW files and its own energies of the elements. It then searched each for a lower electronic state, with the spin free and the atoms held. The structures, the band edges, any change in a larger supercell and any hydrogen-like estimate are taken from the first calculation, so those aren't checked.", "levels_above_valence_band": {"(0/−1)": {"VASP_eV": 3.99, "dft_eV": 3.97, "difference_as_percent_of_the_gap": -0.2}}, "formation_energy_from_the_elements_in_mid_gap": {"VASP_eV": 0.52, "dft_eV": 0.5, "difference_as_percent": -3.1}, "search_by_charge": {"+2": "It found no state more than 0.05 eV lower.", "0": "It found no state more than 0.05 eV lower.", "−1": "It found no state more than 0.05 eV lower."}}, "g0w0": {"method": "Our DFT code ran G₀W₀ from r²SCAN, without spin–orbit coupling, on the host's own cell, with a k-mesh of 4×4×3, and on the defect's closed shells, with the supercell's 60 sites and one k-point. A closed shell's quasiparticle gives the level with the atoms held, and our own code corrects that for the cell's size, taking its charge as a point. VASP's energy of the relaxation that follows is added where an electron leaves, and subtracted where one arrives. A level that takes several electrons at once is the mean of its steps. These levels weren't converged in the cell's size or checked against measurements, and a d or f level can depend strongly on the functional from which G₀W₀ starts.", "host's_gap_eV": 6.01, "levels": {"(0/−1)": {"r²SCAN's_level_as_percent_of_HSE06's_gap": 70, "G₀W₀'s_level_above_its_valence_band_eV": 3.76, "as_percent_of_its_gap": 63, "steps": [{"from_charge": 0, "to_charge": -1, "G₀W₀'s_level_with_the_atoms_held_eV": 4.56, "r²SCAN's_relaxation_energy_eV": 0.82, "change_in_a_larger_supercell_eV": 0.02}]}}}}, "HSE06": {"method": {"name": "HSE06 supercell at one k-point, with the atoms relaxed from where r²SCAN left them after a search in PBEsol, and corrected for its size, with r²SCAN's changes of energy in a larger supercell of 144 atoms", "program": "Our DFT code, after the semilocal runs in VASP 6.6.1, with our own scripts for the search, the relaxations and the size correction", "known_error": "Levels of a 4f shell weren't checked against measurement. In r²SCAN, Eu's lay 1.1 and 2.9 eV nearer the valence band, in two crystals, than an empirical model of spectra puts them."}, "values": {"host_band_gap_eV": 5.71, "stable_charges": [0, -1], "further_charges_may_be_stable": true, "transition_levels": [{"charges": "0/-1", "above_valence_band_eV": 3.67, "below_conduction_band_eV": 2.04}], "capture_of_a_carrier": {"charge_before": -1, "captures": "hole", "zero_phonon_line_eV": 3.67, "relaxation_energy_eV": 1.03, "mean_phonon_energy_meV": 72, "huang_rhys_factor": 14.3, "classical_barrier_to_nonradiative_capture_eV": 1.7, "emission_peak_if_radiative_eV": 2.64, "emission_width_at_300_K_eV": 0.68}}}, "DD-RSH-CAM": {"method": {"name": "DD-RSH-CAM supercell at one k-point, with the atoms relaxed from where r²SCAN left them after a search in PBEsol, and corrected for its size, with r²SCAN's changes of energy in a larger supercell of 144 atoms", "program": "Our DFT code, after the semilocal runs in VASP 6.6.1, with our own scripts for the search, the relaxations and the size correction", "known_error": "Levels of a 4f shell weren't checked against measurement. In r²SCAN, Eu's lay 1.1 and 2.9 eV nearer the valence band, in two crystals, than an empirical model of spectra puts them."}, "values": {"host_band_gap_eV": 6.64, "stable_charges": [0, -1], "further_charges_may_be_stable": true, "transition_levels": [{"charges": "0/-1", "above_valence_band_eV": 4.31, "below_conduction_band_eV": 2.32}], "capture_of_a_carrier": {"charge_before": -1, "captures": "hole", "zero_phonon_line_eV": 4.31, "relaxation_energy_eV": 1.16, "mean_phonon_energy_meV": 72, "huang_rhys_factor": 16.0, "classical_barrier_to_nonradiative_capture_eV": 2.15, "emission_peak_if_radiative_eV": 3.16, "emission_width_at_300_K_eV": 0.72}}}}, "formation_energy_from_the_elements_in_mid_gap": {"about": "The guest comes from its element at 0 K, and any atom that it replaces returns to its own, so no compound limits their chemical potentials. The Fermi level is in the middle of HSE06's gap, and each method has its own lowest charge there. The elements have r²SCAN's structures and magnetic orders in each method, but for weak moments and moves worth under 0.05 eV, and any change that r²SCAN found in a larger supercell is added in each. Unless it's noted otherwise, the r²SCAN and rev-vdW-DF2 values are VASP's, shifted by our DFT code's difference from it on single points in r²SCAN. The HSE06 value comes from the same code and supercells as its levels, with no dispersion forces. The rev-vdW-DF2 value comes from single points in VASP on r²SCAN's structures and spins, at each charge within 0.5 eV of the lowest in r²SCAN. HSE06's and rev-vdW-DF2's formation energies haven't been checked against measurements. HSE06's value rests on elemental Ce and Zr, and a hybrid is poorly suited to a metal with partly filled d bands.", "r²SCAN": {"program": "VASP, shifted towards our DFT code", "charge": 0, "energy_eV": 0.5}, "HSE06": {"program": "our DFT code", "charge": 0, "energy_eV": -0.03, "by_charge_with_fermi_level_at_valence_band_top_eV": {"0": -0.03, "−1": 3.64}}, "rev-vdW-DF2": {"program": "VASP, shifted towards our DFT code", "charge": 0, "energy_eV": 0.49}, "agreement": {"on_the_sign": "too near zero to tell", "spread_eV": 0.53, "spread_as_percent_of_the_mean_size": 156}}, "explaining_quantities": {"about": "These are for the first supercell, and the charges that came out stable, except those whose energy is only an estimate. Each functional relaxes from the last one's structure, and stops once it's predicted to gain under 8 meV more (16 in r²SCAN, after its first step), so distances may be a few hundredths of an Å off its own minimum, or still the last one's. One k-point can split bonds that should be equal, by as much as 6% for a soft centre in a narrow gap, and so a splitting of that size doesn't show a real distortion. A guest's move off its site may be false too. Orbitals are Kohn–Sham ones at the supercell's one k-point, which misses the band edges, and count from that functional's own valence-band top with no correction for the cell's charge, so they aren't transition levels. The nearest atoms needn't all be bonded.", "host_band_edges_on_r²SCAN's_structure_with_the_mean_potentials_aligned": {"r²SCAN": {"valence_band_top_eV": 0.0, "conduction_band_bottom_eV": 4.59}, "HSE06": {"valence_band_top_eV": -0.72, "conduction_band_bottom_eV": 4.99}}, "host_static_permittivity_in_r²SCAN_principal_values": [18.0, 76.2, 76.2], "r²SCAN": {"moments_and_shares": "within VASP's atomic spheres", "nearest_atoms_of_the_replaced_atom_Å": {"O": [2.08, 2.08, 2.08, 2.08, 2.39, 2.39, 2.39, 2.39]}, "by_charge": {"+2": {"is_settled": false, "nearest_atoms_Å": {"O": [2.19, 2.19, 2.21, 2.23, 2.36, 2.37, 2.39, 3.27]}, "guest_off_its_site_Å": 0.04, "largest_move_of_a_host_atom_Å": 1.16, "the_cell's_moment_μB": 0, "highest_filled_orbital": {"eV": 0.0, "percent_on_the_guest": 1}, "lowest_empty_orbital": {"eV": 2.58, "percent_on_the_guest": 97}}, "0": {"no_atom_moved_in_this_functional": true, "nearest_atoms_Å": {"O": [2.21, 2.21, 2.22, 2.22, 2.41, 2.41, 2.42, 2.42]}, "guest_off_its_site_Å": 0.0, "largest_move_of_a_host_atom_Å": 0.14, "the_cell's_moment_μB": 0, "highest_filled_orbital": {"eV": -0.08, "percent_on_the_guest": 1}, "lowest_empty_orbital": {"eV": 2.66, "percent_on_the_guest": 96}}, "-1": {"nearest_atoms_Å": {"O": [2.3, 2.3, 2.32, 2.32, 2.47, 2.47, 2.47, 2.48]}, "guest_off_its_site_Å": 0.01, "largest_move_of_a_host_atom_Å": 0.24, "the_cell's_moment_μB": 1, "moment_on_the_guest_μB": 0.91, "highest_filled_orbital": {"eV": 4.14, "percent_on_the_guest": 94}, "lowest_empty_orbital": {"eV": 4.73, "percent_on_the_guest": 4}}}}, "HSE06": {"moments_and_shares": "Hirshfeld's and Voronoi's, in our DFT code", "nearest_atoms_of_the_replaced_atom_Å": {"O": [2.07, 2.07, 2.07, 2.07, 2.4, 2.4, 2.4, 2.4]}, "by_charge": {"+2": {"is_settled": false, "nearest_atoms_Å": {"O": [2.17, 2.18, 2.2, 2.23, 2.37, 2.38, 2.39, 3.32]}, "guest_off_its_site_Å": 0.06, "largest_move_of_a_host_atom_Å": 1.17, "the_cell's_moment_μB": 0, "highest_filled_orbital": {"eV": -0.02, "percent_on_the_guest": 0}, "lowest_empty_orbital": {"eV": 4.33, "percent_on_the_guest": 91}}, "0": {"nearest_atoms_Å": {"O": [2.2, 2.2, 2.2, 2.2, 2.42, 2.42, 2.42, 2.42]}, "guest_off_its_site_Å": 0.0, "largest_move_of_a_host_atom_Å": 0.13, "the_cell's_moment_μB": 0, "highest_filled_orbital": {"eV": -0.08, "percent_on_the_guest": 0}, "lowest_empty_orbital": {"eV": 4.45, "percent_on_the_guest": 91}}, "-1": {"nearest_atoms_Å": {"O": [2.3, 2.3, 2.32, 2.32, 2.47, 2.47, 2.48, 2.48]}, "guest_off_its_site_Å": 0.01, "largest_move_of_a_host_atom_Å": 0.25, "the_cell's_moment_μB": 1, "moment_on_the_guest_μB": 0.97, "highest_filled_orbital": {"eV": 3.43, "percent_on_the_guest": 92}, "lowest_empty_orbital": {"eV": 5.89, "percent_on_the_guest": 1}}}}, "DD-RSH-CAM": {"moments_and_shares": "Hirshfeld's and Voronoi's, in our DFT code", "nearest_atoms_of_the_replaced_atom_Å": {"O": [2.06, 2.06, 2.06, 2.06, 2.41, 2.41, 2.41, 2.41]}, "by_charge": {"+2": {"is_settled": false, "nearest_atoms_Å": {"O": [2.15, 2.17, 2.2, 2.22, 2.37, 2.38, 2.39, 3.34]}, "guest_off_its_site_Å": 0.07, "largest_move_of_a_host_atom_Å": 1.18, "the_cell's_moment_μB": 0, "highest_filled_orbital": {"eV": -0.01, "percent_on_the_guest": 0}, "lowest_empty_orbital": {"eV": 6.32, "percent_on_the_guest": 63}}, "0": {"nearest_atoms_Å": {"O": [2.19, 2.19, 2.19, 2.19, 2.42, 2.42, 2.42, 2.43]}, "guest_off_its_site_Å": 0.0, "largest_move_of_a_host_atom_Å": 0.13, "the_cell's_moment_μB": 0, "highest_filled_orbital": {"eV": -0.08, "percent_on_the_guest": 0}, "lowest_empty_orbital": {"eV": 6.59, "percent_on_the_guest": 77}}, "-1": {"nearest_atoms_Å": {"O": [2.31, 2.31, 2.32, 2.32, 2.47, 2.48, 2.48, 2.48]}, "guest_off_its_site_Å": 0.0, "largest_move_of_a_host_atom_Å": 0.26, "the_cell's_moment_μB": 1, "moment_on_the_guest_μB": 0.98, "highest_filled_orbital": {"eV": 2.37, "percent_on_the_guest": 93}, "lowest_empty_orbital": {"eV": 6.83, "percent_on_the_guest": 1}}}}}, "structure": {"host": {"relaxed_in": "r²SCAN", "relaxed_by": "our DFT code", "origin_choice": 2, "cell": {"a": 3.601, "c": 5.227}, "sites": [["Zr", "2a", 0.75, 0.25, 0.75], ["O", "4d", 0.25, 0.25, 0.0532]], "starting_structure": "a calculated one from the Materials Project"}, "defect_in_r²SCAN": {"supercell_vectors_Å": [[3.601, 7.202, -5.227], [3.601, 7.202, 5.227], [7.202, -3.601, -5.227]], "the_16_nearest_atoms_from_the_guest_by_charge_Å": {"+2, not settled": [["O", -1.9, 0.0, -1.09], ["O", 1.88, -0.02, -1.12], ["O", -0.17, 1.85, 1.19], ["O", -0.16, -1.87, 1.22], ["O", 0.0, 1.79, -1.54], ["O", 0.0, -1.83, -1.51], ["O", 1.79, 0.01, 1.58], ["O", -1.74, -0.01, 2.77], ["Zr", 1.81, 1.66, -2.62], ["Zr", 3.6, 0.01, 0.05], ["Zr", -0.06, -3.63, 0.04], ["Zr", -0.06, 3.64, 0.05], ["Zr", 1.72, -1.75, 2.69], ["Zr", 1.79, -1.91, -2.54], ["Zr", -1.82, 1.79, -2.61], ["Zr", -1.86, -1.8, -2.6]], "0": [["O", -1.9, 0.0, -1.14], ["O", 1.9, 0.0, -1.14], ["O", 0.0, 1.9, 1.13], ["O", 0.0, -1.91, 1.13], ["O", -1.83, 0.0, 1.57], ["O", 1.83, 0.0, 1.57], ["O", 0.0, 1.83, -1.58], ["O", 0.0, -1.84, -1.58], ["Zr", -3.62, 0.0, 0.0], ["Zr", 0.0, 3.63, -0.02], ["Zr", 3.63, 0.0, 0.01], ["Zr", 0.0, -3.63, -0.02], ["Zr", 1.79, 1.81, 2.63], ["Zr", -1.79, -1.81, 2.63], ["Zr", -1.8, 1.82, 2.63], ["Zr", 1.8, -1.82, 2.63]], "-1": [["O", 0.0, -1.97, 1.18], ["O", -1.97, -0.01, -1.19], ["O", 0.01, 1.98, 1.19], ["O", 1.98, 0.0, -1.2], ["O", 1.89, 0.0, 1.59], ["O", -1.89, 0.01, 1.6], ["O", 0.0, 1.89, -1.6], ["O", 0.01, -1.89, -1.6], ["Zr", 0.0, -3.61, -0.03], ["Zr", -3.61, 0.01, 0.02], ["Zr", 3.62, 0.0, 0.02], ["Zr", 0.01, 3.62, -0.03], ["Zr", -1.77, -1.81, 2.63], ["Zr", 1.78, 1.82, 2.63], ["Zr", 1.81, -1.77, -2.64], ["Zr", 1.8, -1.82, 2.62]]}}}, "notes": {"on all the methods": ["Charges from +2 to −2 were calculated, in a supercell of 60 atoms whose images lie 9.6 Å apart. There, at one mean-value k-point, away from Γ, VASP relaxed 43 defect structures with PBEsol, and then, with r²SCAN, the best at each charge that the defect held. A relaxation stops, often at its first step in the second functional, once it is predicted to gain under 4 meV more in the first or 8 meV in the second (16 after its first step), and that gain is counted. One that runs out of steps may have up to 50 meV left. The size correction (after Kumagai and Oba) uses a static permittivity of 18 to 76 by axis. Of the structures in PBEsol, 20 began from random distortions, at charges of +2, 0 and −1, and nine of these came to no usable end. Where PBEsol left other forms near the best there, the lowest few were relaxed in r²SCAN too. Last, one in PBEsol began from the best structure of a nearby charge. That stage, with its finds carried to nearby charges, lowered the first supercell's own state by 0.47 eV at +2.", "An electron that might trap itself beside it wasn't sought.", "This Ce has no valence electron left to give once the defect's charge is 0, so at +2 the further holes are on the host's atoms.", "Only the nearest neighbours are listed, so longer bonds may be left out.", "Every value leaves out spin–orbit coupling, which in r²SCAN hardly changes the host's gap.", "The host was relaxed with its symmetry kept. On a coarser k-mesh that both codes took, VASP's gap with the supercell's PAW files differs from our DFT code's in HSE06 by +0.002 eV (+0.0%), and in DD-RSH-CAM by +0.007 eV (+0.1%).", "DD-RSH-CAM's share of exact exchange comes from the electronic permittivity in r²SCAN, and wasn't made self-consistent. Fitted to the screening in the random-phase approximation on r²SCAN's bands, its inverse range is 1.49 Å⁻¹.", "The search can still miss a lower structure. In 91 settled defects of a random sample, twelve further random starting structures at each charge that they held lowered the least energy at some Fermi level by over 0.1 eV in 11, in r²SCAN's first supercell. The median of those falls was 0.4 eV (17% of the gap), and the largest 1.9 eV. Counting unstable charges too, 27 of 424 states fell by over 0.1 eV. This record's values include no such further random structures.", "At a charge of +2, the stage with random starts replaced the search's earlier state, for a gain of under 0.5 eV. That earlier state didn't go on to any larger supercell or hybrid, where it could be the lower. ", "To scale any error here, 0.1 eV is 1.8% of this crystal's gap in HSE06. The tests and other runs of ours that the methods' notes cite mostly used earlier builds of the programs."], "on r²SCAN": ["Aligned by the mean electrostatic potential, HSE06's valence-band top lies 0.72 eV below r²SCAN's, and its conduction-band bottom 0.40 eV above r²SCAN's, whose gap is 4.59 eV with the supercell's settings. Unless it is said below, a deep level stays put while those edges move, so its depth changes by that edge's shift.", "With r²SCAN, VASP also relaxed the states that are stable or nearly so in a larger supercell, of 144 atoms whose images lie 12.7 Å apart, and corrected them likewise. That changed their energies by −0.12 eV at +2, 0.00 eV at 0 and +0.02 eV at −1. The results include those changes, while the structures and the relaxation that follows a capture are the first cell's. Any other charge takes the change of the nearest one that was repeated. Counting from the valence-band top, the first cell alone gave (+2/0) at 1.08 eV; (0/−1) at 3.96 eV. Not all of that is settled.", "At a charge of 0, it has 8 O at 2.21 to 2.42 Å, where Zr had 8 O at 2.07 to 2.40 Å. At a charge of −1, with one unpaired electron and 92% of the atoms' spin on one Ce, it has 8 O at 2.30 to 2.48 Å, where Zr had 8 O at 2.07 to 2.40 Å. At a charge of +2, it has 7 O at 2.19 to 2.39 Å, where Zr had 8 O at 2.07 to 2.40 Å (of which 1 O is now 3.27 Å away), and one O atom has moved 1.2 Å away from the defect's site, and two O have formed a bond of 1.49 Å.", "Of that relaxation, 0.37 eV is the correction for the cell's size, mostly for the ions' polarisation beyond it. The motion and its forces are only those within the cell. By the forces that set off that motion, the phonons' mean energy is 71 meV, and so the Huang–Rhys factor is 13. That makes the band 0.60 eV wide at half its height in the cold, and 0.64 eV at 300 K. The two states' parabolas cross 2.5 eV up, which is the classical barrier to capture without light. Any error in HSE06's gap passes into these energies. Stiff modes rule the phonons' mean energy, so the Huang–Rhys factor is a lower bound. This isn't the light of a transition within Ce's own d or f shells, which wasn't calculated. The hole is taken from its band's edge, though by this method it first traps itself in this crystal, by 0.48 eV, which would lower the zero-phonon line by as much. In our tests of an earlier version of this method in GaN, emission peaks were 0.15 to 0.9 eV too low, or 4 to 26% of its gap.", "Where Ce has a partly filled d or f shell, its levels are less sure, since r²SCAN misplaces such a shell. Spin–orbit coupling is left out, though it is strong in the f shell of Ce.", "At a charge of +2, some of the holes are in a bond between the host's own O atoms. In r²SCAN the lowest such bond that we found in the perfect crystal, calculated likewise, has its own level (+2/0) 1.22 eV above the valence-band top. The defect's state in r²SCAN lies 0.14 eV higher than it would with such holes in such bonds far away, so they are taken as the host's, and that method counts no charge from +2 up. Whether a charge more positive than 0 is stable isn't known, since that turns on an energy that this method can't give.", "These numbers aren't settled, and are only for information. With the Fermi level at the valence-band top, the formation energy came out at −1.78 eV at a charge of +2 and −0.14 eV at +1. Counted from the valence-band top, the runs put the level (+2/0) at 1.15 eV.", "O₂ is taken as no richer than at 1000 K and 1 bar, and all else is at 0 K. With the Fermi level less than 1.21 eV below the conduction-band bottom its energy is below zero, so it would form until it had pushed the Fermi level back.", "HSE06 often makes so wide a gap too narrow, by a few tenths of an eV or, in the widest, by over 2 eV, so levels may lie further from one edge or both than is given, and one just inside the true gap may be missed. The edges' error also passes into the formation energies of charged states, and of those with a shallow or localised carrier.", "The chemical potentials rest on energies at 0 K in r²SCAN, by our DFT code, of the elements, the host and any competing phases, each relaxed within its symmetry and searched for lower magnetic states in small cells. Those phases were picked from lists of known and predicted crystals by earlier calculations and learned potentials' estimates, so one may have been missed. Unmeasured cells that seem to be only the host with a little of the guest weren't counted.", "The formation energy depends only on the difference between the two chemical potentials, and other pairs may give the same."], "on HSE06": ["Our DFT code then relaxed the perfect cell and four of the defect's structures in HSE06, on the same lattice. The perfect cell's atoms moved by up to 0.02 Å, which gained 0.02 eV, and the defect's structures were given the same moves beforehand. The valence-band top and the gap of 5.71 eV are HSE06's by our DFT code for the crystal's own cell, whose atoms were relaxed likewise, but on a k-mesh and with its symmetry kept. That hardly changed the gap.", "At a charge of +2, some of the holes are in a bond between the host's own O atoms. In HSE06 the lowest such bond that we found in the perfect crystal, calculated likewise, has its own level (+2/0) 1.36 eV above the valence-band top. The defect's state in HSE06 lies 0.17 eV higher than it would with such holes in such bonds far away, so they are taken as the host's, and that method counts no charge from +2 up. Whether a charge more positive than 0 is stable isn't known.", "At each structure's end our DFT code searched for a lower electronic state, with the net spin free. The atoms were held in that search, so it can miss a state that is lower only once they have moved. For the states that count it found none more than 0.03 eV lower.", "With r²SCAN, VASP also relaxed the states that are stable or nearly so in a larger supercell, of 144 atoms whose images lie 12.7 Å apart, and corrected them likewise. That changed their energies by −0.12 eV at +2, 0.00 eV at 0 and +0.02 eV at −1. HSE06 wasn't run in that cell, and its energies at those charges are given the same changes. Any other charge takes the change of the nearest one that was repeated.", "As the Fermi level rises through the gap, the defect's charge seems to go from +2 to 0, then −1. (+2/0) isn't settled, and came out 1.27 eV above the valence-band top and 4.44 eV below the conduction-band bottom. It takes more than one electron at once (negative U), and there the charge +1 lies 0.66 eV higher. (0/−1) lies 3.67 eV above the valence-band top and 2.04 eV below the conduction-band bottom.", "Not all of that study's levels are settled.", "At a charge of 0, it has 8 O at 2.20 to 2.42 Å, where Zr had 8 O at 2.07 to 2.41 Å. At a charge of −1, with one unpaired electron and 98% of the atoms' spin on one Ce, it has 8 O at 2.30 to 2.48 Å, where Zr had 8 O at 2.07 to 2.41 Å. At a charge of +2, it has 7 O at 2.17 to 2.39 Å, where Zr had 8 O at 2.07 to 2.41 Å (of which 1 O is now 3.32 Å away), and one O atom has moved 1.2 Å away from the defect's site, and two O have formed a bond of 1.44 Å.", "The defect's own relaxation in HSE06 gained 0.05 eV at +2, 0.03 eV at +1, 0.00 eV at 0 and 0.02 eV at −1.", "At a charge of −1 the defect can capture a hole from the valence-band top, which frees 3.67 eV. The atoms then move, by 1.5 amu^½ Å in mass-weighted distance, and give 1.03 eV to phonons, so the emission peaks at 2.64 eV. Of that relaxation, 0.40 eV is the correction for the cell's size, mostly for the ions' polarisation beyond it. The motion and its forces are only those within the cell. By the forces that set off that motion, the phonons' mean energy is 72 meV, and so the Huang–Rhys factor is 14. That makes the band 0.64 eV wide at half its height in the cold, and 0.68 eV at 300 K. The two states' parabolas cross 1.7 eV up, which is the classical barrier to capture without light. Any error in HSE06's gap passes into these energies. Stiff modes rule the phonons' mean energy, so the Huang–Rhys factor is a lower bound. This isn't the light of a transition within Ce's own d or f shells, which wasn't calculated. This hybrid's light, as it's calculated here, wasn't checked against measurement.", "Where Ce has a partly filled d or f shell, its levels are less sure, since its starting structures and spins come from semilocal functionals, and a hybrid too can misplace such a shell. Spin–orbit coupling is left out, though it is strong in the f shell of Ce.", "HSE06 often makes so wide a gap too narrow, by a few tenths of an eV or, in the widest, by over 2 eV, so levels may lie further from one edge or both than is given, and one just inside the true gap may be missed."], "on DD-RSH-CAM": ["Our DFT code then relaxed the perfect cell and four of the defect's structures in DD-RSH-CAM, on the same lattice. The perfect cell's atoms moved by up to 0.03 Å, which gained 0.08 eV, and the defect's structures were given the same moves beforehand. The valence-band top and the gap of 6.64 eV are DD-RSH-CAM's by our DFT code for the crystal's own cell, whose atoms were relaxed likewise, but on a k-mesh and with its symmetry kept. That widened the gap by 0.03 eV. DD-RSH-CAM's share of exact exchange falls from 100% at short range to 20% at long range, which is the inverse of the crystal's electronic permittivity, and is half way between at 0.3 Å. Where a band edge is made of d levels whose shell isn't full, DD-RSH-CAM's gap can be far too wide: by 1 to 3 eV in the monoxides from MnO to NiO (Liu et al., 2020, J. Phys.: Condens. Matter 32, 015502). In our tests it is 0.7 eV too wide in TiO₂, whose shell is empty, and in LiCoO₂, whose cobalt has no moment, it is 6.5 eV where HSE06 gives 4.2.", "At a charge of +2, some of the holes are in a bond between the host's own O atoms. In DD-RSH-CAM the lowest such bond that we found in the perfect crystal, calculated likewise, has its own level (+2/0) 1.98 eV above the valence-band top. The defect's state in DD-RSH-CAM lies 0.17 eV higher than it would with such holes in such bonds far away, so they are taken as the host's, and that method counts no charge from +2 up. Whether a charge more positive than 0 is stable isn't known.", "At each structure's end our DFT code searched for a lower electronic state, with the net spin free. The atoms were held in that search, so it can miss a state that is lower only once they have moved. For the states that count it found none more than 0.03 eV lower.", "With r²SCAN, VASP also relaxed the states that are stable or nearly so in a larger supercell, of 144 atoms whose images lie 12.7 Å apart, and corrected them likewise. That changed their energies by −0.12 eV at +2, 0.00 eV at 0 and +0.02 eV at −1. DD-RSH-CAM wasn't run in that cell, and its energies at those charges are given the same changes. Any other charge takes the change of the nearest one that was repeated.", "As the Fermi level rises through the gap, the defect's charge seems to go from +2 to 0, then −1. (+2/0) isn't settled, and came out 1.90 eV above the valence-band top and 4.74 eV below the conduction-band bottom. It takes more than one electron at once (negative U), and there the charge +1 lies 0.54 eV higher. (0/−1) lies 4.31 eV above the valence-band top and 2.32 eV below the conduction-band bottom.", "That puts (+2/0) 4.56 eV and (0/−1) 1.72 eV below HSE06's conduction-band bottom. Not all of that study's levels are settled.", "At a charge of 0, it has 8 O at 2.19 to 2.43 Å, where Zr had 8 O at 2.06 to 2.42 Å. At a charge of −1, with one unpaired electron and 98% of the atoms' spin on one Ce, it has 8 O at 2.31 to 2.48 Å, where Zr had 8 O at 2.06 to 2.42 Å. At a charge of +2, it has 7 O at 2.15 to 2.39 Å, where Zr had 8 O at 2.06 to 2.42 Å (of which 1 O is now 3.34 Å away), and one O atom has moved 1.2 Å away from the defect's site, and two O have formed a bond of 1.42 Å.", "The defect's own relaxation in DD-RSH-CAM gained 0.09 eV at +2, 0.15 eV at +1, 0.01 eV at 0 and 0.04 eV at −1.", "At a charge of −1 the defect can capture a hole from the valence-band top, which frees 4.31 eV. The atoms then move, by 1.8 amu^½ Å in mass-weighted distance, and give 1.16 eV to phonons, so the emission peaks at 3.16 eV. Of that relaxation, 0.42 eV is the correction for the cell's size, mostly for the ions' polarisation beyond it. The motion and its forces are only those within the cell. By the forces that set off that motion, the phonons' mean energy is 72 meV, and so the Huang–Rhys factor is 16. That makes the band 0.68 eV wide at half its height in the cold, and 0.72 eV at 300 K. The two states' parabolas cross 2.2 eV up, which is the classical barrier to capture without light. Any error in DD-RSH-CAM's gap passes into these energies. Stiff modes rule the phonons' mean energy, so the Huang–Rhys factor is a lower bound. This isn't the light of a transition within Ce's own d or f shells, which wasn't calculated. This hybrid's light, as it's calculated here, wasn't checked against measurement.", "Where Ce has a partly filled d or f shell, its levels are less sure, since its starting structures and spins come from semilocal functionals, and a hybrid too can misplace such a shell. Spin–orbit coupling is left out, though it is strong in the f shell of Ce."]}, "run_times": ["HSE06 single point, with a search for lower states, in our DFT code, 2 runs (60 atoms): 186 to 218 s each on 8 vCPUs (AMD EPYC, Intel Xeon).", "HSE06 relaxation, with a search for lower states, in our DFT code, 5 runs (60 atoms): 112 to 2,359 s each on 8 vCPUs (AMD EPYC, Intel Xeon).", "HSE06 band edges of the host in our DFT code (6 atoms): 7 s on 16 vCPUs (AMD EPYC).", "HSE06 relaxation of the host's own cell in our DFT code (6 atoms): 18 s on 8 vCPUs (AMD EPYC).", "HSE06 band edges of the host in our DFT code (6 atoms): 16 s on 8 vCPUs (AMD EPYC).", "DD-RSH-CAM single point, with a search for lower states, in our DFT code, 2 runs (60 atoms): 236 to 276 s each on 8 vCPUs (AMD EPYC).", "DD-RSH-CAM relaxation, with a search for lower states, in our DFT code, 6 runs (60 atoms): 160 to 7,675 s each on 8 vCPUs (AMD EPYC, Intel Xeon).", "DD-RSH-CAM band edges of the host in our DFT code (6 atoms): 8 s on 16 vCPUs (AMD EPYC).", "DD-RSH-CAM relaxation of the host's own cell in our DFT code (6 atoms): 31 s on 8 vCPUs (Intel Xeon).", "DD-RSH-CAM band edges of the host in our DFT code (6 atoms): 13 s on 8 vCPUs (AMD EPYC).", "HSE06 single point of a reference in our DFT code, 2 runs (1 to 2 atoms): 25 to 41 s each on 8 vCPUs (AMD EPYC).", "r²SCAN single point, with a search for lower states, in our DFT code, 4 runs (60 atoms): 41 to 259 s each on 8 vCPUs (AMD EPYC, Intel Xeon).", "r²SCAN single point of a reference in our DFT code, 2 runs (1 to 2 atoms): 3 to 8 s each on 8 vCPUs (AMD EPYC).", "G₀W₀ of the host in our DFT code (6 atoms): 6 s on 16 vCPUs (AMD EPYC).", "G₀W₀ of a doped supercell in our DFT code (60 atoms): 122 s on 16 vCPUs (Intel Xeon)."]}